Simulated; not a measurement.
{"formula": "LaMg2Al2", "space_group": "I4/mmm", "property": "electric field gradients and quadrupole couplings", "method": {"name": "r²SCAN", "program": "dft", "known_error": "In our tests on 74 crystals, 83 quadrupole couplings of various elements lay typically 10% from the measured ones, and within 25% four times in five, though small ones can be far off."}, "notes": ["The gradients are for atoms at rest. Vzz is the tensor's principal value of largest size. A coupling is the size of eQVzz/h, for the isotope's tabulated quadrupole moment Q (Stone, IAEA, INDC(NDS)-0833, 2021)."], "caution": "Some of these results are doubtful; see the notes after them.", "values": {"sites": {"La": {"Vzz_1e21_V_per_m2": 7.77, "asymmetry": 0.0, "isotope": "139La", "quadrupole_coupling_size_MHz": 38.7, "highest_NQR_line_MHz": 8.29}, "Mg": {"Vzz_1e21_V_per_m2": -0.8, "asymmetry": 0.0, "isotope": "25Mg", "quadrupole_coupling_size_MHz": 3.83, "highest_NQR_line_MHz": 1.15}, "Al": {"Vzz_1e21_V_per_m2": -0.21, "asymmetry": 0.0, "Vzz_axis": "along c (towards a neighbouring Al)", "isotope": "27Al", "quadrupole_coupling_size_MHz": 0.753, "highest_NQR_line_MHz": 0.226}}}, "structure": {"cell": {"a": 4.485, "c": 12.052}, "sites": [["La", "2a", 0, 0, 0], ["Mg", "4d", 0, 0.5, 0.25], ["Al", "4e", 0, 0, 0.3949]], "relaxed_in": "r²SCAN", "starting_structure": "a calculated one from the Alexandria database"}, "ground_state": {"method": "r²SCAN", "program": "dft", "energy_above_hull_meV_per_atom": 24, "magnetic_order": "none"}, "notes_on_the_results": {"notes": ["By Löwdin's projections, Al's p orbital along the axis of Vzz holds 0.99 electrons, and the two across it 1.01 each on average. These counts move charge from anions to cations, so they compare only between sites with like neighbours, and to about 0.03 electron. In our tests an imbalance of under 0.2 electron followed the gradient poorly.", "At La and Mg, a coarser mesh of k-points may change the gradient by up to a quarter, or by 0.04 × 10²¹ V/m² where it is small."]}, "run_times": {"this_property": ["r²SCAN single point with electric field gradients (5 atoms, 3,888 k-points): 9 s on 16 vCPUs (AMD EPYC).", "r²SCAN single point with electric field gradients (5 atoms, 1,600 k-points): 13 s on 4 vCPUs (AMD EPYC).", "r²SCAN single point (5 atoms, 800 k-points): 8 s on 4 vCPUs (AMD EPYC).", "Together these used 3.8 vCPU-minutes."]}}